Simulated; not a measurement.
{"formula": "Ca2Au3In4Ge2", "space_group": "Cmmm", "property": "Bader charges", "method": {"name": "r²SCAN, with Bader's analysis of the density", "program": "our DFT code", "known_error": "In our tests on over 100 crystals, our DFT code's and VASP's mean charges of an element differed by 0.01 e in the median, and by about 0.3 e at most, in perchlorates, where our DFT code's match a calculation with all the electrons."}, "notes": ["Sites are numbered by element in the order of the structure's list, and are given only where an element's atoms differ by 0.05 e or more.", "A Bader charge is not an oxidation state: in a salt it's usually smaller, and in an alloy it also counts how the atoms share the space.", "Our own script averages the atoms' charges, and gives any maximum of the density on a bond between two like atoms of a non-metal or metalloid to those atoms.", "Electrons between the atoms, as in an electride, count as an atom's unless the density has a maximum there.", "The values leave out spin–orbit coupling."], "values": {"mean_charges_e": {"Ca": 1.46, "Au": -1.2, "In": 0.46, "Ge": -0.57}, "charges_of_unlike_sites_e": {"Au1": -1.15, "Au2": -1.23}, "mean_basin_volumes_Å3": {"Ca": 15.4, "Au": 28.6, "In": 21.7, "Ge": 27.2}}, "structure": {"cell": {"a": 4.469, "b": 25.836, "c": 4.466}, "sites": [["Ca", "4i", 0, 0.1805, 0], ["Au", "2a", 0, 0, 0], ["Au", "4j", 0, 0.368, 0.5], ["In", "4i", 0, 0.434, 0], ["In", "4j", 0, 0.0668, 0.5], ["Ge", "4j", 0, 0.2724, 0.5]], "relaxed_in": "r²SCAN", "starting_structure": "a calculated one, made by putting other elements into a structure from the Materials Project or the Crystallography Open Database and relaxing it with the learned potential PET-OMat"}, "ground_state": {"method": "r²SCAN", "program": "our DFT code", "energy_above_hull_meV_per_atom": 28, "magnetic_order": "none"}, "run_times": {"this_property": ["Our DFT code, r²SCAN single point with Bader charges (11 atoms, 336 k-points): 58 s on 4 vCPUs (AMD EPYC)."]}}